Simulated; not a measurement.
{"formula": "Sr2AlO3Cl", "space_group": "P4/nmm", "property": "effective masses", "method": {"name": "r²SCAN without spin–orbit coupling or phonons, as the bare bands' conductivity masses, averaged over each edge's carriers at 300 K", "program": "The DFT code and BoltzTraP2 26.3.1", "known_error": "In our tests against HSE06 with spin–orbit coupling, r²SCAN's mean masses were 8% off for the electrons of 12 semiconductors and 13% off for the holes of nine, which were mostly too light."}, "notes": ["A carrier's mass is the harmonic mean over directions.", "The distance to the next band is the least at one k-point, among the states within 0.1 eV of the edge.", "Values are capped at 50 mₑ. A heavier mass is only rough, and the interpolation's noise can make it far too light.", "The remaining notes are on the crystal's structure and ground state.", "The gap in r²SCAN is typically 20 to 30% too narrow, by our tests."], "structure": {"origin_choice": 2, "cell": {"a": 3.79, "c": 14.785}, "sites": [["Sr", "2c", 0.25, 0.25, 0.0909], ["Sr", "2c", 0.25, 0.25, 0.3348], ["Al", "2c", 0.25, 0.25, 0.8007], ["O", "2c", 0.25, 0.25, 0.9224], ["O", "4f", 0.75, 0.25, 0.2224], ["Cl", "2c", 0.25, 0.25, 0.5815]], "relaxed_in": "r²SCAN", "starting_structure": "a calculated one from the Open Quantum Materials Database"}, "values": {"electron_mass_mₑ": 0.62, "electron_masses_by_direction_mₑ": {"in the ab plane": 0.48, "along c": 1.4}, "electron_density_of_states_mass_mₑ": 0.65, "effective_density_of_conduction_states_at_300_K_per_cm3": 1.3e+19, "conduction_bottom_at": "Γ", "distance_to_the_next_conduction_band_eV": 0.18, "hole_mass_mₑ": 1.4, "hole_masses_by_direction_mₑ": {"in the ab plane": 0.94, "along c": "over 50"}, "hole_density_of_states_mass_mₑ": 3.0, "effective_density_of_valence_states_at_300_K_per_cm3": 1.3e+20, "valence_top_at": "A", "distance_to_the_next_valence_band_eV": 0.0}, "ground_state": {"method": "r²SCAN", "program": "dft", "energy_above_hull_meV_per_atom": 31, "magnetic_order": "none"}, "notes_on_the_results": {"notes": ["Holes, whose edge lies at A: 0.94 mₑ in the ab plane and over 3400 along c, with a harmonic mean of 1.41. Their density-of-states mass, with all bands and valleys, is 3.05 mₑ. Two bands meet at the edge, to within 5 meV."]}, "run_times": {"this_property": ["r²SCAN single point with band energies, 2 runs (14 atoms, 50 k-points): 8 s (bands at 1 k-point) and 15 s (bands at 40 k-points) on 4 vCPUs (Intel Xeon).", "r²SCAN single point with band energies, 4 runs (14 atoms, 50 k-points): from 8 s (bands at 95 k-points) to 16 s (bands at 320 k-points) on 16 vCPUs, summing to 47 s.", "BoltzTraP2, band interpolation and Boltzmann transport (14 atoms, 5 bands, 227 irreducible k-points): 5 s on 4 vCPUs (Intel Xeon).", "Together these used 14 vCPU-minutes."]}}